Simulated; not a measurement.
{"formula": "Sc2Ti2Sn2O", "space_group": "I4/mmm", "property": "orbital make-up of the electronic states", "method": {"name": "r²SCAN, with Löwdin's projections of the states", "program": "our DFT code", "known_error": "In our tests on 61 crystals, our DFT code and VASP agreed within 0.05 eV on a centre and 1 point on a share nine times in ten, but another choice of orbitals often changes a share by 10 to 60% of itself, and typically moves a centre by 0.1 eV, or by 0.3 for an early metal's d and 0.7 for a metal's p."}, "notes": ["Our DFT code projects the states on free atoms' orbitals, made orthogonal by Löwdin's method, and our own script averages over energy, so counts and shares are approximate.", "A shell's centre is the mean energy of the middle 80% of its filled states, over all its element's atoms, and its marks are the means around their 10% and 90% points. Its count includes its share of the bonds, so a formally empty shell has one too.", "What a shell has below the lowest energy that is counted, as in the 2s bands of N, O and F, is left out, so its count can be short.", "Energies are from the Fermi level, and states are counted down to −12 eV, or −17 for Sn 5s. A shell may have gaps between its marks, so its centre is a mean and needn't be a level. Weight in a distant band can pull a mark far out, and the centre too.", "Densities of states are of both spins, and are converged to about 5%, except beside narrow peaks and in dips. Those at the Fermi level are averaged over about 0.1 eV, so beside a steep edge they take in its tail.", "The rest of the states lies in shells that aren't named, such as most elements' outer s, or in no orbital, as between the atoms. Most metals' empty p shells aren't projected on, so their neighbours' counts and shares take in part of that weight.", "The d shell of Sc is wide enough to take in part of the neighbours' states, so its weight in the filled states and at the Fermi level can be too high.", "These states are calculated without spin–orbit coupling, which would split Sn 5p.", "The remaining notes are on the crystal's structure and ground state.", "r²SCAN can give a metal moments that are too large, or that the real one lacks, and can choose the wrong order."], "caution": "The crystal's structure or ground state is in some doubt; see the notes after the results.", "structure": {"cell": {"a": 4.196, "c": 14.811}, "sites": [["Sc", "4e", 0, 0, 0.1562], ["Ti", "4c", 0, 0.5, 0], ["Sn", "4e", 0, 0, 0.3586], ["O", "2a", 0, 0, 0]], "relaxed_in": "r²SCAN", "starting_structure": "a calculated one from the Alexandria database"}, "values": {"filled_shells": {"Sc 3d": {"electrons_per_atom": 1.8, "centre_eV": -2.01, "lower_mark_eV": -6.3, "upper_mark_eV": -0.2}, "Ti 3d": {"electrons_per_atom": 2.8, "centre_eV": -1.99, "lower_mark_eV": -6.7, "upper_mark_eV": -0.4}, "Sn 5s": {"electrons_per_atom": 1.4, "centre_eV": -8.0, "lower_mark_eV": -9.0, "upper_mark_eV": -5.7}, "Sn 5p": {"electrons_per_atom": 3.3, "centre_eV": -2.63, "lower_mark_eV": -4.2, "upper_mark_eV": -1.4}, "O 2p": {"electrons_per_atom": 4.9, "centre_eV": -7.19, "lower_mark_eV": -8.2, "upper_mark_eV": -6.3}}, "states_at_the_fermi_level_per_eV_per_atom": 0.55, "mean_states_per_eV_per_atom_in_ranges_from_the_fermi_level": {"−1.5 to 0 eV": 0.45, "−0.3 to 0 eV": 0.51, "0 to 0.3 eV": 0.7, "0 to 1.5 eV": 0.82}, "shares_at_the_fermi_level_percent": {"Sc 3d": 44, "Ti 3d": 37, "Sn 5p": 12, "O 2p": 2, "the rest": 5}, "states_at_the_fermi_level_per_eV_per_atom_of_its_element": {"Sc 3d": 0.86, "Ti 3d": 0.72, "Sn 5s": 0.007, "Sn 5p": 0.23, "O 2p": 0.063}}, "ground_state": {"method": "r²SCAN", "program": "our DFT code", "energy_above_hull_meV_per_atom": 83, "magnetic_order": "antiferromagnetic"}, "notes_on_the_results": {"notes": ["Within 1.5 eV of the Fermi level the density of states, per eV and atom and averaged over about 0.1 eV, is highest (1.11) at the upper end of that range. Within 1.5 eV of the Fermi level it is lowest (0.13) at −1.20 eV.", "The remaining notes are on the crystal's structure and ground state.", "In its magnetic order, a distortion strains the crystal by up to 0.5% and shifts atoms by up to 0.07 Å, which is averaged out in the structure that is given."]}, "run_times": {"this_property": ["Our DFT code, r²SCAN single point with density of states (14 atoms, 405 k-points, 2,048-point k-mesh for the density of states, spin-polarised): 4.8 min on 16 vCPUs (AMD EPYC)."]}}